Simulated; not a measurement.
{"formula": "Ag3Au3Al2", "space_group": "P-62m", "property": "relaxed structure and formation energy", "method": {"name": "r²SCAN", "program": "our DFT code", "known_error": "On alloys and other crystals with few anions or none in our tests, it missed measured formation enthalpies by 0.05 eV per atom and volumes by 1.5% on average. Its competing phases and elements may have used any of our builds. Put on one zero, their energies agreed within 0.13 meV per atom in nine of ten, but about one magnetic run in fifty ended in another state."}, "notes": ["A learned potential took the relaxation's first steps, and DFT finished it. No distortion of lower symmetry was looked for, except any that an order of spins or orbitals brings, so the crystal may be unstable against one.", "The values with spin–orbit coupling rest on a further run, with no atom moved. All the others leave it out. In our tests on six compounds, our DFT code and VASP differed by 0.01 eV per atom on average in the coupling's effect on the formation energy.", "The hull is built from a list of measured and predicted phases of these elements, in the same method. Most of those were relaxed by a learned potential and then loosely by DFT, which in a few left the potential's cell as it was.", "In our tests the cohesive energies of 22 transition metals missed by 0.4 eV per atom on average, and a compound carries its elements' errors in proportion.", "The states at the Fermi level are averaged over about 0.1 eV.", "The formation energy is relative to fcc Ag, fcc Au and fcc Al.", "Our list of phases has no other structure of this formula, so none was compared."], "values": {"formation_energy_eV_per_atom": -0.228, "energy_above_hull_meV_per_atom": 6, "cohesive_energy_eV_per_atom": 3.49, "band_gap_eV": 0.0, "states_at_fermi_level_per_eV_per_atom": 0.23, "unenhanced_sommerfeld_coefficient_mJ_per_K2_per_mol_of_atoms": 0.55, "density_g_per_cm3": 11.91, "volume_Å3_per_atom": 16.88, "magnetic_order": "none", "formation_energy_with_spin_orbit_eV_per_atom": -0.242, "band_gap_with_spin_orbit_eV": 0.0, "states_at_fermi_level_with_spin_orbit_per_eV_per_atom": 0.24, "dimensions_of_bonding": 3, "is_polar": false, "nearest_neighbours_Å": {"Au–Al": 2.67, "Ag–Al": 2.89}, "neighbours": {"Ag": "2 Al at 2.89 Å, 4 Ag (2 at 2.90 and 2 at 2.93 Å) and 6 Au (4 at 2.94 and 2 at 3.07 Å)", "Au": "4 Al at 2.67 Å, 2 Au at 2.90 Å and 6 Ag (4 at 2.94 and 2 at 3.07 Å)", "Al": "6 Au at 2.67 Å, 3 Ag at 2.89 Å and 2 Al at 2.90 Å"}, "lowest_mixture_of_other_formulas": [{"formula": "Ag3Au", "space_group": "Pm-3m", "share_of_atoms": 0.5, "formation_energy_eV_per_atom": -0.059, "structure_is_from": "the Materials Project"}, {"formula": "Au7Al4", "space_group": "P2_1/m", "share_of_atoms": 0.275, "formation_energy_eV_per_atom": -0.349, "structure_is_from": "our own calculations"}, {"formula": "AuAl2", "space_group": "Fm-3m", "share_of_atoms": 0.225, "formation_energy_eV_per_atom": -0.483, "structure_is_from": "the Materials Project"}], "energy_above_that_mixture_meV_per_atom": 6}, "structure": {"cell": {"a": 7.334, "c": 2.899}, "sites": [["Ag", "3f", 0.231, 0, 0], ["Au", "3g", 0.5996, 0, 0.5], ["Al", "2c", "1/3", "2/3", 0]], "relaxed_in": "r²SCAN", "before_relaxation": {"source": "a calculated one from the Alexandria database", "space_group": "P-62m", "cell": {"a": 7.321, "c": 2.993}, "sites": [["Ag", "3f", 0.234, 0, 0], ["Au", "3g", 0.6, 0, 0.5], ["Al", "2c", "1/3", "2/3", 0]]}}, "notes_on_the_results": {"notes": ["The relaxed crystal is itself among the listed phases, one from Alexandria.", "No lower state came from starting with parallel spins."]}, "run_times": {"relaxation_and_ground_state": ["The learned potential PET-MAD, first guess at the structure, which DFT may not use (8 atoms): 14 s on 4 vCPUs (AMD EPYC).", "Our DFT code, r²SCAN single point, 5 runs (8 atoms): from 10 s (300 k-points, light settings) to 19 s (833 k-points) on 4 vCPUs (AMD EPYC), summing to 78 s.", "Our DFT code, r²SCAN relaxation (8 atoms, 325 k-points, 5 steps): 20 s on 4 vCPUs (AMD EPYC).", "Our DFT code, r²SCAN relaxation (8 atoms, 833 k-points, 6 steps): 14 s on 16 vCPUs (AMD EPYC).", "Our DFT code, r²SCAN single point with band energies (8 atoms, 378 k-points, bands at 164 k-points): 37 s on 4 vCPUs (AMD EPYC).", "Our DFT code, r²SCAN single point with density of states (8 atoms, 160 k-points, 1,280-point k-mesh for the density of states): 17 s on 4 vCPUs (AMD EPYC).", "Our DFT code, r²SCAN+SOC single point with density of states (8 atoms, 160 k-points, 1,280-point k-mesh for the density of states): 22 s on 16 vCPUs (AMD EPYC).", "Together these used 21 vCPU-minutes."]}}